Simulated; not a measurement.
{"formula": "YSnO2N", "space_group": "P6_3cm", "property": "spin–orbit splittings at the band edges", "method": {"name": "r²SCAN with spin–orbit coupling", "program": "dft", "known_error": "In our tests on 11 semiconductors with no atom heavier than tellurium, r²SCAN's split-off energies were typically 5% under the measured ones (in Carrier and Wei, arXiv:cond-mat/0403409), while its gaps are usually too narrow, and its spin splittings have had only one test against measurement (Sakano et al., arXiv:1205.3005)."}, "notes": ["The bands, and so the gap, were made self-consistent with spin–orbit coupling, with no atom moved.", "The remaining notes are on the crystal's structure and ground state.", "The gap in r²SCAN is typically 20 to 30% too narrow, by our tests."], "values": {"r²SCAN_gap_without_the_coupling_eV": 2.29, "r²SCAN_gap_with_the_coupling_eV": 2.29, "valence_top_at": "M", "conduction_bottom_at": "Γ", "valence_spin_splitting_meV": 0, "valence_spin_splitting_coefficient_α_eV_Å": "under 0.05", "conduction_spin_splitting_meV": 0, "conduction_spin_splitting_coefficient_α_eV_Å": "under 0.05"}, "structure": {"cell": {"a": 6.196, "c": 12.369}, "sites": [["Y", "2a", 0, 0, 0], ["Y", "4b", "1/3", "2/3", 0.0381], ["Sn", "6c", 0.3335, 0, 0.2718], ["O", "6c", 0.3048, 0, 0.102], ["O", "6c", 0.3626, 0, 0.4396], ["N", "2a", 0, 0, 0.2996], ["N", "4b", "1/3", "2/3", 0.2469]], "relaxed_in": "r²SCAN", "starting_structure": "a calculated one from the Open Quantum Materials Database"}, "ground_state": {"method": "r²SCAN", "program": "dft", "energy_above_hull_meV_per_atom": 31, "magnetic_order": "none"}, "notes_on_the_results": {"notes": ["Without the coupling, neither edge is a threefold level that lies clear of the other bands, so no split-off energy is given.", "Spins at the valence edge: the band's two branches lie within 1 meV of each other. Near M they have no splitting that is linear in k, or one with a coefficient under 0.05 eV Å. The fit gives about 0.015, which is too small to be resolved here.", "Spins at the conduction edge: the band's two branches lie within 1 meV of each other. Near Γ they have no splitting that is linear in k, or one with a coefficient under 0.05 eV Å."]}, "run_times": {"this_property": ["r²SCAN+SOC single point with band energies (30 atoms, 32 k-points, with a search for the band edges over many further k-points): 69 s on 16 vCPUs (AMD EPYC)."]}}